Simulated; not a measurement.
{"formula": "Rb2W2O7", "space_group": "P2_1/c", "property": "band gap", "method": {"name": "HSE06, without phonons or spin–orbit coupling, but for the values that name the coupling", "program": "dft", "known_error": "In our tests on 25 oxides of early transition metals to which it gave 2 to 4 eV, HSE06 missed the measured gap, mostly an edge of absorption, by 0.4 eV on average, and was usually too wide."}, "notes": ["The change that spin–orbit coupling makes to the gap is from HSE06 made self-consistent with it.", "Coordinates of k are in the reciprocal axes of the conventional cell."], "caution": "The crystal's structure or ground state is in some doubt; see the notes after the results.", "structure": {"cell": {"a": 3.955, "b": 14.24, "c": 6.049, "beta": 90.43}, "sites": [["Rb", "4e", 0.4874, 0.172, 0.1717], ["W", "4e", 0.0575, 0.5622, 0.7837], ["O", "2a", 0, 0, 0], ["O", "4e", 0.006, 0.5779, 0.0871], ["O", "4e", 0.0054, 0.6794, 0.6948], ["O", "4e", 0.491, 0.0532, 0.7236]], "relaxed_in": "r²SCAN", "starting_structure": "a calculated one from the Materials Project"}, "values": {"band_gap_eV": 3.93, "gap_type": "indirect", "valence_top_at": "zone-boundary point k = (0.5, 0.5, −0.5)", "conduction_bottom_at": "zone-boundary point k = (0, 0.5, 0.5)", "least_direct_gap_eV": 4.5, "least_direct_gap_at": "zone-boundary point k = (0, 0, 0.5)", "band_gap_with_spin_orbit_eV": 3.9, "least_direct_gap_with_spin_orbit_eV": 4.47}, "ground_state": {"method": "r²SCAN", "program": "dft", "energy_above_hull_meV_per_atom": 0, "band_gap_eV": 2.97, "band_gap_with_spin_orbit_eV": 2.94, "magnetic_order": "none"}, "notes_on_the_results": {"notes": ["The remaining notes are on the crystal's structure and ground state.", "Learned potentials relaxed some other structures of this formula and put them higher, and DFT didn't calculate them, so one may still be lower."]}, "run_times": {"this_property": ["HSE06 single point with band energies, 2 runs (22 atoms): 23 s (12 k-points, bands at 3 k-points) and 43 s (24 k-points, bands at 5 k-points) on 16 vCPUs (AMD EPYC).", "HSE06+SOC single point with band energies (22 atoms, 12 k-points, bands at 3 k-points): 83 s on 32 vCPUs (AMD EPYC).", "Together these used 62 vCPU-minutes."]}}